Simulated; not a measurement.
{"fragment": "BO", "formula": "BO", "face": "C54-TiSi₂(111)", "about": "Part of a survey of atoms and small clusters of C, B, Si and P, some with N or O, which a precursor or co-reactant might leave in the thermal atomic layer deposition of TiSi2 on itself. The slab was cut from the crystal at rev-vdW-DF2's lattice (a = 4.805, b = 8.267, c = 8.541 Å), and is 6.9 Å thick, with its lowest 42% of atoms held and Si outermost. In rev-vdW-DF2 it had the lowest surface energy of 26 endings of 9 low-index faces that aren't polar, each in its smallest cell, at chemical potentials midway between those of the film's equilibria with its two neighbouring solids. In rev-vdW-DF2's tests of this slab with Cl, CO and an adatom, a finer k-mesh than the energies' moved an energy of adsorption by up to 0.01 eV (1.1%), a wider cell (where the site was the same) by 0.006 eV (0.5%), and more held layers by 0.04 eV (3.5%), where the percentages are of those energies' mean size. The film is taken to be this form of the crystal, though it may grow in another, or be amorphous.", "method": "Plane-wave PAW DFT. rev-vdW-DF2 made the structures and vibrations, from starts that learned potentials proposed, and r²SCAN+rVV10, optB88-vdW and RPBE are single points on those structures. optB88-vdW is close kin to rev-vdW-DF2, so their agreement shows little, and RPBE has no dispersion, so it binds large fragments too weakly. A star marks what is adsorbed. Each fragment is alone in its cell on a clean face, where a film that grows is crowded and rough. Energies are electronic, with no zero-point energy unless they say so. The slab is Ti24Si48, with its lowest 30 atoms held, in a cell of 1.36 nm² by 22.5 Å, with a dipole correction. Its k-mesh is 2×2 shifted for structures and 3×3 for energies, which are extrapolated from a Gaussian smearing of 0.2 eV. Each energy had a search for lower electronic states. rev-vdW-DF2's also tested for a magnet, and the other methods have spin only where it found one. Free molecules and solids were relaxed in rev-vdW-DF2 too, in cells and meshes of their own, and each method has one cutoff for them and the slab. Atoms count as bonded within 1.22 times the sum of their covalent radii plus 0.1 Å, and hollows of different stacking aren't told apart. Wavenumbers are with the slab held still, so by the reduced mass the stretch of a bond to one of its atoms is too low, by up to about half where that atom is much the lighter.", "search": "The learned potential PET-MAD relaxed 40 starts, which were made by docking it at random sites. It then tried 16 changes to the lowest. Another learned potential relaxed 48 more starts. DFT relaxed 5 of the proposed structures.", "known_errors": ["Against 9 binding energies of H, O and small molecules on Ru, Rh and Ir, derived from measurements, the mean absolute error was 0.33 eV (29% of the mean size) in rev-vdW-DF2, 0.49 (43%) in r²SCAN+rVV10, 0.33 (29%) in optB88-vdW and 0.29 (25%) in RPBE. In rev-vdW-DF2, all of them were too strong. RPBE's error is mostly that of NH₃ and two alkanes, which it binds too weakly or not at all. In rev-vdW-DF2, 7 differences between them of over 0.2 eV (0.61 on average) were 25% off, and 100% had the right sign. So rev-vdW-DF2 missed our pass mark (0.2 eV and 25%, with differences under 50% off and 85% right in sign). Trends between faces are barely tested. No measured case had a halogen, a precursor or a large ligand, or was on Mo or a compound.", "No measured case had B, Si, P, a bare cluster or a C–C scission, and the error in an energy of formation grows with each atom.", "A random 75 early fragments were searched again, about three times as hard and from another seed. In rev-vdW-DF2 that found a state over 0.1 eV lower (3% of a mean formation energy) in 6 of them, by at most 0.8 eV. The larger ones among them had had about 50 to 65 starts on PET-MAD, where later ones have 112."], "formation_energy_eV": {"reaction": "BH3(g) + H2O(g) → BO* + 2.5 H2(g)", "rev-vdW-DF2": -1.48, "r²SCAN+rVV10": -1.34, "optB88-vdW": -1.49, "RPBE": -1.12, "range": "0.37 eV, 27% of their mean size (0.15 eV without RPBE)", "signs": "agree"}, "in_rev-vdW-DF2": {"bonded": "B to 2 Si and 1 Ti", "bonds_to_the_slab_Å": {"B1–Ti(s)": [2.27], "B1–Si(s)": [2.29, 2.44]}, "own_bonds_Å": {"B1–O2": 1.24}, "bader_charge_e": -0.58, "bader_charges_e": {"B1": 0.8, "O2": -1.38}, "work_function_eV": {"clean": 4.68, "with_it": 5.28}, "d_band_centre_of_the_bonded_atoms_when_clean_eV": 1.13, "largest_move_of_a_slab_atom_Å": 0.06, "wavenumbers_cm-1": "49 93 272 295 325 1706", "poses_and_their_eV_above_it_on_the_structures_mesh": [["B to 2 Si and 1 Ti", 0.0], ["B to 2 Si and 1 Ti", 0.02], ["B to 2 Si and 1 Ti; O to 1 Si", 0.03], ["B to 3 Si and 2 Ti; O to 1 Si", 0.1], ["B to 3 Si and 2 Ti; O to 1 Si and 1 Ti", 0.15]], "structure_Å": "B1 0.00 0.00 1.04; O2 0.21 -0.39 2.20; Ti(s) -0.44 0.94 -0.98; Si(s) 1.47 -0.57 -0.62; Si(s) -2.09 -0.70 0.00"}, "run_times": ["a search for a fragment's poses with the learned potential PET-MAD (74 atoms): 135 s on 16 vCPUs (AMD EPYC).", "relaxations with a learned potential, and not DFT (74 atoms): 11 s on one shared H100.", "rev-vdW-DF2 relaxation of a slab, 6 runs (72 to 74 atoms): 25 to 218 s each on 16 vCPUs (AMD EPYC, Intel Xeon).", "rev-vdW-DF2 single point on a slab, with a search for lower electronic states, 3 runs (72 to 74 atoms): 15 to 176 s each on 16 vCPUs (AMD EPYC).", "r²SCAN+rVV10 single point on a slab, with a search for lower electronic states, 2 runs (72 to 74 atoms): 68 to 169 s each on 16 vCPUs (AMD EPYC, Intel Xeon).", "optB88-vdW single point on a slab, with a search for lower electronic states, 2 runs (72 to 74 atoms): 23 to 68 s each on 16 vCPUs (AMD EPYC, Intel Xeon).", "RPBE single point on a slab, with a search for lower electronic states, 2 runs (72 to 74 atoms): 31 to 41 s each on 16 vCPUs (AMD EPYC).", "rev-vdW-DF2 force constants of an adsorbate by finite differences in the DFT code (74 atoms): 328 s on 16 vCPUs (Intel Xeon)."]}